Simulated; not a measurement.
{"formula": "Zr4CuO2", "space_group": "Cmcm", "property": "plasma frequency and Fermi velocity", "method": {"name": "r²SCAN", "program": "The DFT code and BoltzTraP2 26.3.1", "known_error": "In our tests on 28 metals, its plasma frequencies missed the measured ones by 13% in the median and were mostly too high, most of all in the magnets Fe and FeSn, at 1.7 and 2.6 times the measured."}, "notes": ["BoltzTraP2 interpolated the bands from 190 irreducible k-points. The sums over the Fermi surface are at 300 K, without spin–orbit coupling. The plasma frequency is Drude's, unscreened. All electrons are taken to have one mean free path λ, which isn't calculated. Correlations that make electrons heavier are left out.", "The remaining notes are on the crystal's structure and ground state.", "r²SCAN binds monovalent Cu in oxides too weakly against divalent Cu and the metal, by about 0.1 eV for each Cu atom in our test against measurement. So it makes Cu₂O unstable against CuO and Cu, though the real one is stable."], "values": {"plasma_frequency_eV": 3.31, "rms_fermi_velocity_1e5_m_per_s": 3.85, "resistivity_times_mean_free_path_1e-16_ohm_m2": 18.2, "lowest_plasma_frequency_eV": 2.67, "highest_plasma_frequency_eV": 3.95, "resistivity_times_mean_free_path_along_best_axis_1e-16_ohm_m2": 13.3, "resistivity_times_mean_free_path_along_worst_axis_1e-16_ohm_m2": 25.3}, "structure": {"cell": {"a": 3.395, "b": 11.008, "c": 11.356}, "sites": [["Zr", "4a", 0, 0, 0], ["Zr", "4c", 0, 0.4328, 0.25], ["Zr", "8f", 0, 0.2627, 0.6076], ["Cu", "4c", 0, 0.1177, 0.25], ["O", "8f", 0, 0.3752, 0.0635]], "relaxed_in": "r²SCAN", "starting_structure": "a calculated one from the Alexandria database"}, "ground_state": {"method": "r²SCAN", "program": "dft", "energy_above_hull_meV_per_atom": 52, "magnetic_order": "none"}, "notes_on_the_results": {"notes": ["The plasma frequency is 3.95 eV along a, 3.18 along c and 2.67 along b, with a root mean square of 3.31.", "The resistivity times λ is 13.3 × 10⁻¹⁶ Ω m² along a, 20.1 along c and 25.3 along b, with a harmonic mean of 18.2."]}, "run_times": {"this_property": ["r²SCAN single point with band energies, 3 runs (14 atoms, 216 k-points): from 11 s (bands at 90 k-points) to 27 s (bands at 320 k-points) on 16 vCPUs (AMD EPYC), summing to 51 s.", "BoltzTraP2, band interpolation and Boltzmann transport, 2 runs (14 atoms, 6 bands): 4 s (90 irreducible k-points) and 4 s (190 irreducible k-points) on 4 vCPUs (AMD EPYC).", "Together these used 14 vCPU-minutes."]}}